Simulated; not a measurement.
{"what": "Decomposition of NbCl5 in the gas", "formula": "NbCl5", "about": "The first step by which one uncharged molecule falls into two, in the gas, which competes with atomic layer deposition. Routes of several steps, chains of radicals, reactions between molecules and those on surfaces weren't searched, and any of them can be far faster. The molecule is a precursor, a co-reactant or a possible by-product of a cycle that deposits a conductor, and may never have been made. Formulas show which atoms are joined, and no multiple bonds.", "method": {"program": "The DFT code, in Gaussian basis sets, with all electrons and scalar relativity (X2C), but for the values that are marked as in plane waves.", "search": "The learned potential OrbMol-v2 searched each species' shapes, conformers and spins. It also ranked the breaking of every bond outside a ring, and the usual eliminations, in which an atom or group moves through a ring of up to six to another that then leaves. It sought the saddles of up to six with low products. DFT followed the loss of each ligand from a metal, and what the potential found likeliest of the rest. Retro-ene steps, those that break two bonds of a ring, and most within one alkyl group weren't searched.", "structures": "The lowest few forms of each low spin, and the saddles, were relaxed in PBE0-D3(BJ), which also gave the harmonic vibrations. That used x2c-TZVPPall on C and H, and the energies' basis on other atoms.", "energies": "Single points on those structures, each with a search for lower electronic states, in x2c-TZVPPall (quadruple zeta from K on) with added diffuse functions, and with no counterpoise correction. Open shells are unrestricted, and so is a singlet where that lowers it. Each species has the spin that is lowest in ωB97M-V, which is the main method, and a saddle has the molecule's. ωB97M(2) is a double hybrid, which can fail badly for a partly filled d shell.", "CCSD(T)": "On restricted Hartree–Fock orbitals, in x2c-TZVPPall, plus MP2's change on going to x2c-QZVPPall with added diffuse functions. Hf to Hg instead have cc-pwCVTZ-PP and cc-pwCVQZ-PP, with core potentials. The valence is correlated, with any shells just under it. It isn't extrapolated to a complete basis.", "plane_waves": "Four functionals that are used on metals' surfaces are shown for comparison, and enter no rate. They are PAW single points on the same structures and spins, with 10 Å or more between periodic images, and cutoffs centred on 510 or 570 eV. RPBE has no dispersion, and optB88-vdW is close kin to rev-vdW-DF2, so their agreement shows little.", "thermal_terms": "An ideal gas of rigid rotors with unscaled harmonic vibrations, in one conformer. The entropy of modes under about 100 cm⁻¹ is damped by Grimme's formula. All the methods share these terms, and the spin–orbit shift.", "charges_and_bond_orders": "Intrinsic charges come from the DFT code's own form of intrinsic atomic orbitals, and bond orders are Wiberg–Mayer indices in similar orbitals.", "rates": "A channel with a saddle has transition-state theory's rate, with no tunnelling. One without is a rough ceiling, as no path was calculated: the equilibrium constant, times the rate at which its products would rejoin at every collision of hard spheres 5 Å across. That ceiling and kT/h cap every channel. A barrier to rejoining, a change of spin or the need to line up can make the real rate lower by powers of ten. Each is then slowed to 100 Pa of N2 by Lindemann and Hinshelwood's formula, with strong collisions and harmonic states. They're forward rates alone, and an error of 10 kJ/mol changes one 8-fold at 300 °C. The shared entropies' error can be tenfold too, and isn't in the spread."}, "check_against_measurements": "On 30 measured transition metals' bond enthalpies (nearly all to F, Cl or methyl, and none of them to Zr or Hf), ωB97M-V is off by a mean of 18 kJ/mol (4.8%), and passes the marks that were set beforehand. On 19 measured enthalpies of splitting dimers (halides of Li, Na, K, Al, Ga, In, Sn and Fe, and Al2Me6), ωB97M-V is off by a mean of 5 kJ/mol (3.1%), and passes the marks that were set beforehand. Its cases on iron's chlorides hadn't all given a value. Those had too few cases like this molecule's fastest channel to check it. Against 5 measured rates of silanes' and aluminium alkyls' eliminations at high pressure, the rates were off by a mean factor of 18.1 in ωB97M-V, 19.8 in PBE0-D3(BJ) and 86.0 in r²SCAN-D4. As free-energy barriers, in ωB97M-V, 8 differences between them of over 0.2 eV (0.68 on average) were 29% off, and 100% had the right sign. So ωB97M-V missed our pass mark (tenfold, with differences under 50% off and 85% right in sign). No transition metal's rate was checked, nor the slowing at low pressure.", "searched": {"starts_of_the_molecule": 20, "channels_ranked_by_the_learned_potential": 2, "saddles_sought": 0, "saddles_that_it_found": 0}, "channels": [{"reaction": "NbCl5 → NbCl4 + Cl", "how": "a ligand leaves the metal", "products_less_the_molecule": {"enthalpy_at_298_K_kJ_per_mol": {"ωB97M-V": 267.1, "PBE0-D3(BJ)": 281.9, "r²SCAN-D4": 304.2, "ωB97M(2)": 281.7, "CCSD(T)": 274.9}, "agreement": "They agree on its sign, and span 37 kJ/mol, or 14% of ωB97M-V's.", "the_same_in_plane_waves": {"rev-vdW-DF2": 320.8, "r²SCAN+rVV10": 308.2, "optB88-vdW": 316.1, "RPBE": 275.9}, "spin–orbit_shift_within_those_kJ_per_mol (self-consistent two-component PBE0's)": -3.8, "PBE0-D3(BJ)_entropy_at_298_K_and_1_bar_J_per_mol_K": 150}, "ceiling_on_the_forward_rate_at_300_°C": {"log10_per_s_in_100_Pa_of_N2": {"ωB97M-V": -7.1, "PBE0-D3(BJ)": -8.3, "r²SCAN-D4": -10.3, "ωB97M(2)": -8.3, "CCSD(T)": -7.7}, "in_ωB97M-V": {"at_high_pressure": {"log10_per_s": -6.8, "Arrhenius_energy_kJ_per_mol": 264, "log10_of_the_prefactor_per_s": 17.3}, "log10_of_the_share_of_10_Pa_of_this_reactant_that_this_step_alone_would_split_at_equilibrium": -6.3}}}], "oligomers": {"Nb2Cl10 → 2 NbCl5": {"enthalpy_at_298_K_kJ_per_mol": {"ωB97M-V": 55.2, "PBE0-D3(BJ)": 50.8, "r²SCAN-D4": 43.2, "ωB97M(2)": 68.3, "CCSD(T)": 62.2}, "agreement": "They agree on its sign, and span 25 kJ/mol, or 45% of ωB97M-V's.", "the_same_in_plane_waves": {"rev-vdW-DF2": 40.6, "r²SCAN+rVV10": 50.8, "optB88-vdW": 48.1, "RPBE": -34.0}, "spin–orbit_shift_within_those_kJ_per_mol (self-consistent two-component PBE0's)": -0.2, "PBE0-D3(BJ)_entropy_at_298_K_and_1_bar_J_per_mol_K": 183}, "log10_of_the_share_of_formula_units_that_are_single_in_10_Pa": {"100 °C": {"ωB97M-V": 0.0, "PBE0-D3(BJ)": 0.0, "r²SCAN-D4": 0.0, "ωB97M(2)": 0.0, "CCSD(T)": 0.0}, "200 °C": {"ωB97M-V": 0.0, "PBE0-D3(BJ)": 0.0, "r²SCAN-D4": 0.0, "ωB97M(2)": 0.0, "CCSD(T)": 0.0}, "300 °C": {"ωB97M-V": 0.0, "PBE0-D3(BJ)": 0.0, "r²SCAN-D4": 0.0, "ωB97M(2)": 0.0, "CCSD(T)": 0.0}, "400 °C": {"ωB97M-V": 0.0, "PBE0-D3(BJ)": 0.0, "r²SCAN-D4": 0.0, "ωB97M(2)": 0.0, "CCSD(T)": 0.0}}}, "these_channels_together": {"conditions": "10 Pa of the vapour in 100 Pa of N2. In ωB97M-V at 300 °C the fastest is NbCl5 → NbCl4 + Cl, which has only a ceiling. Each channel is weighted by the share of the formula units that are in its reactant.", "fastest_of_them_at_300_°C": "the same in every method", "log10_of_the_ceiling_on_the_forward_rate_per_s": {"100 °C": {"ωB97M-V": -19.7, "PBE0-D3(BJ)": -21.8, "r²SCAN-D4": -24.9, "ωB97M(2)": -21.7, "CCSD(T)": -20.8}, "200 °C": {"ωB97M-V": -12.0, "PBE0-D3(BJ)": -13.6, "r²SCAN-D4": -16.0, "ωB97M(2)": -13.5, "CCSD(T)": -12.8}, "300 °C": {"ωB97M-V": -7.1, "PBE0-D3(BJ)": -8.3, "r²SCAN-D4": -10.3, "ωB97M(2)": -8.3, "CCSD(T)": -7.7}, "400 °C": {"ωB97M-V": -3.9, "PBE0-D3(BJ)": -4.9, "r²SCAN-D4": -6.4, "ωB97M(2)": -4.8, "CCSD(T)": -4.4}}, "spread_across_methods_in_powers_of_ten": {"100 °C": 5.2, "200 °C": 4.0, "300 °C": 3.2, "400 °C": 2.5}, "°C_at_which_the_ceiling_on_the_forward_rate_reaches_0.01_per_s": {"ωB97M-V": 485, "PBE0-D3(BJ)": 525, "r²SCAN-D4": 585, "ωB97M(2)": 525, "CCSD(T)": 505}, "°C_at_which_NbCl5 → NbCl4 + Cl_alone_would_split_1%_of_10_Pa_of_its_reactant_at_equilibrium": {"ωB97M-V": 615, "PBE0-D3(BJ)": 665, "r²SCAN-D4": 740, "ωB97M(2)": 665, "CCSD(T)": 640}}, "species": [{"species": "NbCl5", "spin_in_ωB97M-V": "singlet", "in_PBE0-D3(BJ)": {"ligands": [{"ligand": "Cl", "count": 2, "distances_Å": {"Nb–Cl": [2.313]}, "summed_bond_order": 0.95, "intrinsic_charge_e": -0.3}, {"ligand": "Cl", "count": 3, "distances_Å": {"Nb–Cl": [2.262]}, "summed_bond_order": 1.06, "intrinsic_charge_e": -0.23}], "centre's_charge_e": {"intrinsic": 1.28, "Bader": 2.43}, "dipole_moment_D": 0.01, "highest_filled_level_eV": -9.15, "orbital_gap_eV": 4.86, "zero_point_energy_kJ_per_mol": 17.7, "entropy_at_298_K_J_per_mol_K": 394, "atoms_Å": "Nb 0.000 0.000 0.000; Cl 0.360 2.269 -0.269; Cl -1.362 0.003 -1.806; Cl 2.216 -0.381 -0.252; Cl -0.357 -2.269 0.266; Cl -0.855 0.379 2.060"}}, {"species": "Nb2Cl10", "spin_in_ωB97M-V": "singlet", "in_PBE0-D3(BJ)": {"ligands": [{"ligand": "Cl", "count": 4, "distances_Å": {"Nb–Cl": [2.297]}, "summed_bond_order": 0.99, "intrinsic_charge_e": -0.26}, {"ligand": "Cl", "count": 4, "distances_Å": {"Nb–Cl": [2.256]}, "summed_bond_order": 1.1, "intrinsic_charge_e": -0.2}, {"ligand": "Cl, bridging", "count": 2, "distances_Å": {"Nb–Cl": [2.557, 2.557]}, "summed_bond_order": 0.88, "intrinsic_charge_e": -0.34}], "distances_from_the_first_centre_to_the_others_Å": [3.97], "first_centre's_charge_e": {"intrinsic": 1.26, "Bader": 2.47}, "atoms_Å": "Nb 0.000 0.000 0.000; Cl 1.800 0.880 1.124; Cl 0.536 1.001 -1.950; Cl -2.057 -0.698 -0.747; Cl 0.938 -2.041 -0.212; Cl -1.223 2.124 0.729; Nb -2.078 1.467 3.048; Cl -0.021 2.165 3.795; Cl -2.615 0.466 4.997; Cl -3.879 0.587 1.924; Cl -3.016 3.508 3.260; Cl -0.856 -0.657 2.318"}}, {"species": "NbCl4", "spin_in_ωB97M-V": "doublet", "spins_relaxed_in_DFT": ["doublet"], "in_PBE0-D3(BJ)": {"ligands": [{"ligand": "Cl", "count": 4, "distances_Å": {"Nb–Cl": [2.266]}, "summed_bond_order": 1.05, "intrinsic_charge_e": -0.29}], "centre's_charge_e": {"intrinsic": 1.18, "Bader": 2.12}, "atoms_Å": "Nb 0.000 0.000 0.000; Cl -1.116 1.391 1.398; Cl -1.529 -0.688 -1.524; Cl 1.707 0.873 -1.208; Cl 0.937 -1.577 1.330"}}, {"species": "Cl", "spin_in_ωB97M-V": "doublet"}], "relaxed_again_in_plane_waves": {"method": "From the same search, relaxed in rev-vdW-DF2 with the spin held, and with vibrations by finite differences. Its entropy is harmonic, at 1 bar, with softer modes raised to 50 cm⁻¹.", "species": [{"species": "NbCl5", "in_rev-vdW-DF2": {"spin": "singlet", "entropy_at_298_K_J_per_mol_K": 406, "wavenumbers_cm⁻¹_(imaginary_as_negative)": "57 57 141 141 170 175 176 311 379 386 419 419"}}, {"species": "Nb2Cl10", "in_rev-vdW-DF2": {"spin": "singlet", "entropy_at_298_K_J_per_mol_K": 641, "wavenumbers_cm⁻¹_(imaginary_as_negative)": "38 47 49 51 84 91 94 98 117 119 129 142 152 160 162 163 178 189 212 223 246 253 347 348 377 387 394 399 402 413", "unsettled_with_a_force_of_eV_per_Å": 0.063}}]}, "run_times": ["search over shapes, conformers and spins, with the learned potential OrbMol-v2, 3 runs (5 to 12 atoms): 19 to 78 s each on 4 vCPUs (AMD EPYC).", "rev-vdW-DF2 relaxations and vibrations in plane waves, in the DFT code (6 atoms): 758 s on 8 vCPUs (AMD EPYC).", "single points in four functionals in plane waves, in the DFT code, 4 runs (1 to 6 atoms): 74 to 276 s each on 8 vCPUs (AMD EPYC).", "rev-vdW-DF2 relaxations and vibrations in plane waves, in the DFT code (12 atoms): 773 s on 16 vCPUs (AMD EPYC).", "single points in four functionals in plane waves, in the DFT code, 2 runs (12 atoms): 93 to 99 s each on 16 vCPUs (AMD EPYC).", "PBE0-D3(BJ) relaxations and vibrations, in the DFT code, 3 runs (1 to 6 atoms): 5 to 944 s each on 4 vCPUs (AMD EPYC).", "single points in four functionals, with PBE0's charges and bond orders, in the DFT code, 3 runs (1 to 6 atoms): 4 to 134 s each on 4 vCPUs (AMD EPYC).", "survey of the ways to fall apart, with the learned potential OrbMol-v2 (6 atoms): 18 s on 4 vCPUs (AMD EPYC).", "PBE0 single points without and with spin–orbit coupling, in the DFT code, 3 runs (2 to 6 atoms): 3 to 73 s each on 4 vCPUs (AMD EPYC).", "CCSD(T) in a triple-zeta basis, and MP2 in a quadruple-zeta one, in the DFT code (6 atoms): 35 s on 16 vCPUs (AMD EPYC).", "PBE0-D3(BJ) relaxations and vibrations, in the DFT code (12 atoms): 212 s on 16 vCPUs (AMD EPYC).", "single points in four functionals, with PBE0's charges and bond orders, in the DFT code (12 atoms): 60 s on 16 vCPUs (AMD EPYC).", "PBE0 single points without and with spin–orbit coupling, in the DFT code (12 atoms): 22 s on 8 vCPUs (AMD EPYC).", "CCSD(T) in a triple-zeta basis, and MP2 in a quadruple-zeta one, in the DFT code (12 atoms): 40 s on one H200.", "CCSD(T) in a triple-zeta basis, and MP2 in a quadruple-zeta one, in the DFT code (5 atoms): 398 s on 8 vCPUs (AMD EPYC).", "CCSD(T) in a triple-zeta basis, and MP2 in a quadruple-zeta one, in the DFT code (1 atoms): 3 s on 4 vCPUs (AMD EPYC)."]}